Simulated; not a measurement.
{"formula": "ZrRh3", "space_group": "Pm-3m", "property": "the elastic constants, and the bulk, shear and Young's moduli", "method": {"name": "small strains, starting from the crystal as relaxed in AM05", "program": "VASP 6.6.1", "run_in": "AM05", "as_run": ["VASP strained the relaxed crystal, in AM05."], "in_general": "The cell is strained slightly along each independent direction, its atoms are relaxed, and the elastic constants are read from the stresses, in the ground state's own method and magnetic order. The moduli are Hill's means for a dense polycrystal at 0 K. They say how a perfect crystal gives at first, and nothing of when it yields or breaks. Our DFT code, VASP or ABINIT gives the forces and stresses, and our own scripts fit the constants to them. Outside our DFT code they also relax the atoms, and they correct VASP's stress for its cutoff."}, "notes": ["VASP strained the relaxed crystal, in AM05."], "structure": {"cell": {"a": 3.899}, "sites": [["Zr", "1a", 0, 0, 0], ["Rh", "3c", 0, 0.5, 0.5]], "relaxed_in": "AM05", "starting_structure": "a measured one from the Crystallography Open Database"}, "values": {"bulk_modulus_in_GPa": 239, "shear_modulus_in_GPa": 127, "Young's_modulus_in_GPa": 324}, "notes_on_the_results": {"notes": ["Elastic constants in GPa (atoms relaxed under strains of about 2%): C₁₁ = 356, C₁₂ = 181, C₄₄ = 164.", "A polycrystal, by Hill's mean: bulk modulus 239 GPa, shear modulus 127 GPa, Young's modulus 324 GPa, Poisson's ratio 0.27."]}, "run_times": {"this_calculation": ["The learned potential PET-OMat, finite-difference Hessian to precondition DFT's relaxation, 2 runs (4 atoms): 1 s each on 4 vCPUs (Intel Xeon).", "VASP, AM05 relaxation in a fixed cell for the elastic constants, 2 runs (4 atoms, 19×19×19 k-mesh, 1 step): 2.7 to 5.6 min each on 16 vCPUs (AMD EPYC).", "Together these used 2.2 vCPU-hours."]}}